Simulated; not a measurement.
{"formula": "C18H18N2O8", "space_group": "P-1", "property": "effective masses", "method": {"name": "r²SCAN+rVV10 without spin–orbit coupling or phonons, as the bare bands' conductivity masses, averaged over each edge's carriers at 300 K", "program": "The DFT code and BoltzTraP2 26.3.1", "known_error": "We have no test on bands as narrow as its holes', whose masses depend strongly on the functional, and whose real carriers often hop as small polarons, while in our tests the electrons' masses of 12 semiconductors were 8% off HSE06's."}, "notes": ["A carrier's mass is the harmonic mean over directions.", "The distance to the next band is the least at one k-point, among the states within 0.1 eV of the edge.", "A density-of-states mass gives the effective density of states at 300 K, and can lie under the conductivity mass where a band isn't parabolic.", "Values are capped at 50 mₑ. A heavier mass is only rough, and the interpolation's noise can make it far too light.", "Coordinates of k are in the reciprocal axes of the conventional cell.", "The remaining notes are on the crystal's structure and ground state.", "The gap in r²SCAN+rVV10 is typically 20 to 30% too narrow, by our tests."], "values": {"electron_mass_mₑ": 2.0, "electron_masses_by_direction_mₑ": {"at 19° from [1−10]": 0.89, "at 5° from [110]": 2.6, "normal to the ab plane": "over 50"}, "electron_density_of_states_mass_mₑ": 2.9, "effective_density_of_conduction_states_at_300_K_per_cm3": 1.2e+20, "conduction_bottom_at": "zone-boundary point k = (0.5, 0.5, 0)", "distance_to_the_next_conduction_band_eV": 1.36, "hole_mass_mₑ": "over 50", "hole_masses_by_direction_mₑ": {"at 6° from the normal to the ac plane": 25, "at 14° from [101]": "over 50", "at 28° from [10−1]": "over 50"}, "hole_density_of_states_mass_mₑ": 16, "effective_density_of_valence_states_at_300_K_per_cm3": 1.6e+21, "valence_top_at": "zone-boundary point k = (0.5, 0.5, 0.5)", "distance_to_the_next_valence_band_eV": 0.29}, "structure": {"cell": {"a": 5.387, "b": 6.792, "c": 11.739, "alpha": 74.96, "beta": 82.71, "gamma": 76.67}, "sites": [["C", "2i", 0.0368, 0.22, 0.0034], ["C", "2i", 0.0764, 0.6182, 0.1859], ["C", "2i", 0.1442, 0.9711, 0.4791], ["C", "2i", 0.1791, 0.9897, 0.3461], ["C", "2i", 0.1947, 0.6879, 0.9483], ["C", "2i", 0.2525, 0.7544, 0.5498], ["C", "2i", 0.3117, 0.5189, 0.1451], ["C", "2i", 0.3758, 0.5524, 0.0234], ["C", "2i", 0.4439, 0.8969, 0.3018], ["H", "2i", 0.0222, 0.5965, 0.2799], ["H", "2i", 0.0451, 0.914, 0.3191], ["H", "2i", 0.134, 0.1532, 0.2981], ["H", "2i", 0.1818, 0.1156, 0.0594], ["H", "2i", 0.23, 0.7224, 0.8531], ["H", "2i", 0.2452, 0.0752, 0.5028], ["H", "2i", 0.269, 0.4673, 0.5585], ["H", "2i", 0.3367, 0.1419, 0.8413], ["H", "2i", 0.4412, 0.4198, 0.2096], ["O", "2i", 0.193, 0.6058, 0.5105], ["O", "2i", 0.369, 0.721, 0.6375], ["O", "2i", 0.391, 0.2146, 0.6328], ["O", "2i", 0.4798, 0.9438, 0.1868], ["N", "2i", 0.0952, 0.2534, 0.8867]], "relaxed_in": "r²SCAN+rVV10", "starting_structure": "a measured one from the Crystallography Open Database"}, "ground_state": {"method": "r²SCAN+rVV10", "program": "dft", "energy_above_hull_meV_per_atom": 178, "magnetic_order": "none"}, "notes_on_the_results": {"notes": ["The conduction band comes within 0.02 eV of its bottom at the zone-boundary point k = (0.5, 0.5, 0.5) too.", "Electrons, whose edge lies at the zone-boundary point k = (0.5, 0.5, 0): 0.89 mₑ at 19° from [1−10], 2.59 at 5° from [110] and 580 normal to the ab plane, with a harmonic mean of 1.98. Their band comes within 0.02 eV of that edge at the zone-boundary point k = (0.5, 0.5, 0.5), where the gap counts as direct. Their density-of-states mass, with all bands and valleys, is 2.91 mₑ. At the edge's own wavevector, the next band lies 1.55 eV higher. Among the states within 0.1 eV of the edge, that vertical distance falls to about 1.36 eV.", "Holes, whose edge lies at the zone-boundary point k = (0.5, 0.5, 0.5): 25.2 mₑ at 6° from the normal to the ac plane, 81 at 14° from [101] and 190 at 28° from [10−1], with a harmonic mean of 52. Their density-of-states mass, with all bands and valleys, is 15.6 mₑ. At the edge's own wavevector, the next band lies 0.44 eV lower. Among the states within 0.1 eV of the edge, that vertical distance falls to about 0.29 eV."]}, "run_times": {"this_property": ["r²SCAN+rVV10 single point with band energies, 5 runs (46 atoms, 24 k-points): from 15 s (bands at 74 k-points) to 29 s (bands at 320 k-points) on 16 vCPUs (AMD EPYC), summing to 1.9 min.", "BoltzTraP2, band interpolation and Boltzmann transport (46 atoms, 5 bands, 471 irreducible k-points): 8 s on 4 vCPUs (AMD EPYC).", "Together these used 30 vCPU-minutes."]}}